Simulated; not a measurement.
{"formula": "BaZrO3", "space_group": "R-3", "property": "orbital make-up of the electronic states", "method": {"name": "r²SCAN, with Löwdin's projections of the states", "program": "our DFT code", "known_error": "In our tests on 61 crystals, our DFT code and VASP agreed within 0.05 eV on a centre and 1 point on a share nine times in ten, but another choice of orbitals often changes a share by 10 to 60% of itself, and typically moves a centre by 0.1 eV, or by 0.3 for an early metal's d and 0.7 for a metal's p."}, "notes": ["Our DFT code projects the states on free atoms' orbitals, made orthogonal by Löwdin's method, and our own script averages over energy, so counts and shares are approximate.", "A shell's centre is the mean energy of the middle 80% of its filled states, over all its element's atoms, and its marks are the means around their 10% and 90% points. Its count includes its share of the bonds, so a formally empty shell has one too.", "What a shell has below the lowest energy that is counted, as in the 2s bands of N, O and F, is left out, so its count can be short.", "Energies are from the valence-band top, and states are counted down to −12 eV, or −17 for Ba 5p. A shell may have gaps between its marks, so its centre is a mean and needn't be a level. Weight in a distant band can pull a mark far out, and the centre too.", "The shares of the highest filled and the lowest empty state are means over any states that are degenerate with them. Those within 0.3 eV can differ, since a flatter band nearby can outweigh that state.", "The rest of the states lies in shells that aren't named, such as most elements' outer s, or in no orbital, as between the atoms. At the lowest empty state it is so large that the named shells are a poor description. Most metals' empty p shells aren't projected on, so their neighbours' counts and shares take in part of that weight.", "The empty d shell of Ba is projected on for the shares, and not for the counts.", "The d shell of Ba is wide enough to take in part of the neighbours' states, so its weight in the filled states can be too high.", "These states are calculated without spin–orbit coupling, which would split Ba 5p.", "The remaining notes are on the crystal's structure and ground state.", "The gap in r²SCAN is typically 20 to 30% too narrow, by our tests."], "caution": "The crystal's structure or ground state is in some doubt; see the notes after the results.", "values": {"filled_shells": {"Ba 5p": {"electrons_per_atom": 5.9, "centre_eV": -10.49, "lower_mark_eV": -11.0, "upper_mark_eV": -9.4}, "Zr 4d": {"electrons_per_atom": 1.8, "centre_eV": -2.44, "lower_mark_eV": -3.1, "upper_mark_eV": -1.1}, "O 2p": {"electrons_per_atom": 5.1, "centre_eV": -1.48, "lower_mark_eV": -2.9, "upper_mark_eV": -0.3}}, "shares_within_0.3_eV_of_the_valence_band_top_percent": {"O 2p": 93, "Ba 5d": 2, "Zr 4d": 1, "the rest": 4}, "shares_within_0.3_eV_of_the_conduction_band_bottom_percent": {"Ba 5d": 51, "Zr 4d": 26, "O 2p": 10, "the rest": 13}, "shares_of_the_highest_filled_state_percent": {"O 2p": 94, "Ba 5d": 1, "Zr 4d": 1, "the rest": 4}, "shares_of_the_lowest_empty_state_percent": {"Ba 5d": 14, "Zr 4d": 4, "O 2p": 3, "the rest": 78}}, "structure": {"cell": {"a": 5.767, "c": 17.067}, "sites": [["Ba", "6c", 0, 0, 0.1295], ["Zr", "6c", 0, 0, 0.3429], ["O", "18f", 0.0115, 0.4225, 0.929]], "relaxed_in": "r²SCAN", "starting_structure": "a calculated one from the Open Quantum Materials Database"}, "ground_state": {"method": "r²SCAN", "program": "our DFT code", "energy_above_hull_meV_per_atom": 126, "magnetic_order": "none"}, "notes_on_the_results": {"notes": ["The highest energy at which Ba 5p holds most of the states is −10.00 eV, and the next band begins 6.80 eV above that.", "The remaining notes are on the crystal's structure and ground state.", "The crystal lies 126 meV per atom above another structure of this formula, one from the Materials Project in space group I4/mcm."]}, "run_times": {"this_property": ["Our DFT code, r²SCAN single point with density of states, 2 runs (10 atoms, 6×6×6 k-mesh, 12×12×12 k-mesh for the density of states): 20 to 24 s each on 16 vCPUs (Intel Xeon).", "Of these, the runs added for the analysis of the shells (methods run: r²SCAN) used 6.4 vCPU-minutes.", "Of these, the runs added for the analysis of the band edges (methods run: r²SCAN) used 5.3 vCPU-minutes.", "A calculation may also rest on runs that weren't added for it."]}}